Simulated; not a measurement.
{"formula": "C13H8BrClFNO", "space_group": "P-1", "property": "electric field gradients and quadrupole couplings", "method": {"name": "r²SCAN+rVV10", "program": "dft", "known_error": "In our tests on 74 crystals, 83 quadrupole couplings of various elements lay typically 10% from the measured ones, and within 25% four times in five, though small ones can be far off."}, "notes": ["The gradients are for atoms at rest. Vzz is the tensor's principal value of largest size. A coupling is the size of eQVzz/h, for the isotope's tabulated quadrupole moment Q (Stone, IAEA, INDC(NDS)-0833, 2021). A site's number counts its element's sites in the structure's order.", "Our tests had no ²H, and no ¹⁴N in a molecule. Where water or a CH₃, NH₃ or NH₄ group turns, a measured coupling is an average, and can be far smaller.", "The remaining notes are on the crystal's structure and ground state.", "In a crystal of molecules, the gap in r²SCAN+rVV10 was typically 35 to 45% narrower than by G₀W₀ in our tests."], "caution": "Some of these results are doubtful; see the notes after them.", "structure": {"cell": {"a": 8.007, "b": 8.548, "c": 10.685, "alpha": 68.55, "beta": 68.58, "gamma": 62.59}, "sites": [["C", "2i", -0.0037, 0.3179, 0.4259], ["C", "2i", 0.047, 0.6638, 0.7921], ["C", "2i", 0.0784, 0.1572, 0.2157], ["C", "2i", 0.0856, 0.5849, 0.6863], ["C", "2i", 0.126, 0.1375, 0.4325], ["C", "2i", 0.1702, 0.0545, 0.3251], ["C", "2i", 0.2141, 0.0371, 0.5485], ["C", "2i", 0.3476, 0.5223, 0.2367], ["C", "2i", 0.35, 0.4446, 0.1427], ["C", "2i", 0.4323, 0.8444, 0.7616], ["C", "2i", 0.436, 0.7725, 0.6614], ["C", "2i", 0.4547, 0.4119, 0.3351], ["C", "2i", 0.4599, 0.2641, 0.1402], ["H", "2i", 0.0376, 0.6205, 0.4909], ["H", "2i", 0.1147, 0.5867, 0.8783], ["H", "2i", 0.1671, 0.1065, 0.6306], ["H", "2i", 0.2647, 0.6654, 0.2326], ["H", "2i", 0.3419, 0.8408, 0.4159], ["H", "2i", 0.3498, 0.9865, 0.7617], ["H", "2i", 0.4545, 0.4677, 0.4113], ["H", "2i", 0.4589, 0.21, 0.0633], ["O", "2i", 0.2942, 0.8846, 0.3275], ["N", "2i", 0.3415, 0.8737, 0.5534], ["Br", "2i", 0.1282, 0.0456, 0.0756], ["Cl", "2i", 0.241, 0.359, 0.6988], ["F", "2i", 0.2403, 0.5488, 0.05]], "relaxed_in": "r²SCAN+rVV10", "starting_structure": "a measured one from the Crystallography Open Database"}, "values": {"sites": {"C1": {"Vzz_1e21_V_per_m2": 2.47, "asymmetry": 0.01}, "C2": {"Vzz_1e21_V_per_m2": 2.53, "asymmetry": 0.29}, "C3": {"Vzz_1e21_V_per_m2": 3.01, "asymmetry": 0.8}, "C4": {"Vzz_1e21_V_per_m2": 3.25, "asymmetry": 0.87}, "C5": {"Vzz_1e21_V_per_m2": 1.47, "asymmetry": 0.39}, "C6": {"Vzz_1e21_V_per_m2": -2.7, "asymmetry": 0.3}, "C7": {"Vzz_1e21_V_per_m2": 3.3, "asymmetry": 0.2}, "C8": {"Vzz_1e21_V_per_m2": 2.5, "asymmetry": 0.2}, "C9": {"Vzz_1e21_V_per_m2": -4.44, "asymmetry": 0.81}, "C10": {"Vzz_1e21_V_per_m2": 2.52, "asymmetry": 0.05}, "C11": {"Vzz_1e21_V_per_m2": -2.4, "asymmetry": 0.27}, "C12": {"Vzz_1e21_V_per_m2": 2.89, "asymmetry": 0.14}, "C13": {"Vzz_1e21_V_per_m2": 2.35, "asymmetry": 0.17}, "H1": {"Vzz_1e21_V_per_m2": 2.86, "asymmetry": 0.07, "isotope": "2H", "quadrupole_coupling_size_MHz": 0.197, "highest_NQR_line_MHz": 0.152}, "H2": {"Vzz_1e21_V_per_m2": 2.84, "asymmetry": 0.07, "isotope": "2H", "quadrupole_coupling_size_MHz": 0.196, "highest_NQR_line_MHz": 0.151}, "H3": {"Vzz_1e21_V_per_m2": 2.64, "asymmetry": 0.08, "isotope": "2H", "quadrupole_coupling_size_MHz": 0.182, "highest_NQR_line_MHz": 0.14}, "H4": {"Vzz_1e21_V_per_m2": 2.83, "asymmetry": 0.06, "isotope": "2H", "quadrupole_coupling_size_MHz": 0.196, "highest_NQR_line_MHz": 0.15}, "H5": {"Vzz_1e21_V_per_m2": 1.92, "asymmetry": 0.28, "isotope": "2H", "quadrupole_coupling_size_MHz": 0.133, "highest_NQR_line_MHz": 0.109}, "H6": {"Vzz_1e21_V_per_m2": 2.9, "asymmetry": 0.08, "isotope": "2H", "quadrupole_coupling_size_MHz": 0.2, "highest_NQR_line_MHz": 0.154}, "H7": {"Vzz_1e21_V_per_m2": 2.91, "asymmetry": 0.06, "isotope": "2H", "quadrupole_coupling_size_MHz": 0.201, "highest_NQR_line_MHz": 0.154}, "H8": {"Vzz_1e21_V_per_m2": 2.86, "asymmetry": 0.06, "isotope": "2H", "quadrupole_coupling_size_MHz": 0.198, "highest_NQR_line_MHz": 0.151}, "O": {"Vzz_1e21_V_per_m2": 13.3, "asymmetry": 0.33, "isotope": "17O", "quadrupole_coupling_size_MHz": 8.23, "highest_NQR_line_MHz": 2.42}, "N": {"Vzz_1e21_V_per_m2": -7.78, "asymmetry": 0.03, "isotope": "14N", "quadrupole_coupling_size_MHz": 3.85, "highest_NQR_line_MHz": 2.91}, "Br": {"Vzz_1e21_V_per_m2": 76.4, "asymmetry": 0.16, "isotope": "79Br", "quadrupole_coupling_size_MHz": 571, "highest_NQR_line_MHz": 287}, "Cl": {"Vzz_1e21_V_per_m2": 35.3, "asymmetry": 0.1, "Vzz_axis": "towards a neighbouring C", "isotope": "35Cl", "quadrupole_coupling_size_MHz": 69.8, "highest_NQR_line_MHz": 35.0}, "F": {"Vzz_1e21_V_per_m2": 27.3, "asymmetry": 0.18}}}, "ground_state": {"method": "r²SCAN+rVV10", "program": "dft", "energy_above_hull_meV_per_atom": 312, "magnetic_order": "none"}, "notes_on_the_results": {"notes": ["By Löwdin's projections, Cl's p orbital along the axis of Vzz holds 1.27 electrons, and the two across it 1.94 each on average. These counts move charge from anions to cations, so they compare only between sites with like neighbours, and to about 0.03 electron. In our tests such counts followed large changes of a gradient, but not always those of about 10%.", "Where the asymmetry is near 1, Vzz's sign and axis say little.", "The remaining notes are on the crystal's structure and ground state.", "Its volume ends 7% smaller than in the measured structure from which it began. The calculation leaves out thermal and zero-point expansion."]}, "run_times": {"this_property": ["r²SCAN+rVV10 single point with electric field gradients (52 atoms, 80 k-points): 16 s on 16 vCPUs (AMD EPYC).", "r²SCAN+rVV10 single point (52 atoms, 80 k-points): 35 s on 16 vCPUs (AMD EPYC).", "Together these used 14 vCPU-minutes."]}}